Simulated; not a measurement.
{"formula": "SrAg2AlS4", "space_group": "I222", "property": "orbital make-up of the electronic states", "method": {"name": "r²SCAN, with Löwdin's projections of the states", "program": "our DFT code", "known_error": "In our tests on 61 crystals, our DFT code and VASP agreed within 0.05 eV on a centre and 1 point on a share nine times in ten, but another choice of orbitals often changes a share by 10 to 60% of itself, and typically moves a centre by 0.1 eV, or by 0.3 for an early metal's d and 0.7 for a metal's p."}, "notes": ["Our DFT code projects the states on free atoms' orbitals, made orthogonal by Löwdin's method, and our own script averages over energy, so counts and shares are approximate.", "A shell's centre is the mean energy of the middle 80% of its filled states, over all its element's atoms, and its marks are the means around their 10% and 90% points. Its count includes its share of the bonds, so a formally empty shell has one too.", "Energies are from the Fermi level, and states are counted down to −12 eV, or −17 for Al 3p and S 3p. A shell may have gaps between its marks, so its centre is a mean and needn't be a level. Weight in a distant band can pull a mark far out, and the centre too.", "Densities of states are of both spins, and are converged to about 5%, except beside narrow peaks and in dips. Those at the Fermi level are averaged over about 0.1 eV, so beside a steep edge they take in its tail.", "The rest of the states lies in shells that aren't named, such as most elements' outer s, or in no orbital, as between the atoms. Most metals' empty p shells aren't projected on, so their neighbours' counts and shares take in part of that weight.", "The empty d shell of Sr is projected on for the shares, and not for the counts.", "The d shell of Sr is wide enough to take in part of the neighbours' states, so its weight at the Fermi level can be too high."], "structure": {"cell": {"a": 6.728, "b": 6.819, "c": 7.565}, "sites": [["Ag", "4i", 0, 0, 0.2944], ["Sr", "2b", 0.5, 0, 0], ["Al", "2d", 0, 0.5, 0], ["S", "8k", 0.1947, 0.3045, 0.1666]], "relaxed_in": "r²SCAN", "starting_structure": "a calculated one from the Alexandria database"}, "values": {"filled_shells": {"Ag 4d": {"electrons_per_atom": 9.7, "centre_eV": -3.89, "lower_mark_eV": -5.1, "upper_mark_eV": -2.1}, "Al 3p": {"electrons_per_atom": 1.7, "centre_eV": null, "lower_mark_eV": null, "upper_mark_eV": -2.1}, "S 3p": {"electrons_per_atom": 4.9, "centre_eV": -2.77, "lower_mark_eV": -5.2, "upper_mark_eV": -0.9}}, "states_at_the_fermi_level_per_eV_per_atom": 0.37, "mean_states_per_eV_per_atom_in_ranges_from_the_fermi_level": {"−1.5 to 0 eV": 0.53, "−0.3 to 0 eV": 0.35, "0 to 0.3 eV": 0.25, "0 to 1.5 eV": 0.084}, "shares_at_the_fermi_level_percent": {"S 3p": 66, "Ag 4d": 25, "Sr 4d": 2, "Al 3p": 1, "the rest": 7}, "states_at_the_fermi_level_per_eV_per_atom_of_its_element": {"Ag 4d": 0.36, "Sr 4d": 0.044, "Al 3p": 0.035, "S 3p": 0.48}}, "ground_state": {"method": "r²SCAN", "program": "our DFT code", "energy_above_hull_meV_per_atom": 17, "magnetic_order": "none"}, "notes_on_the_results": {"notes": ["Part of Al 3p lies far down, among the s bands, which pull its lower mark down to −12.7 eV, and can pull its centre too, which comes out at −7.09 eV, so neither is given as a value.", "Within 1.5 eV of the Fermi level the density of states, per eV and atom and averaged over about 0.1 eV, is highest (1.05) at −1.45 eV. Within 1.5 eV of the Fermi level it is lowest (0.000) at the upper end of that range."]}, "run_times": {"this_property": ["Our DFT code, r²SCAN single point with density of states, 2 runs (8 atoms, 8×8×8 k-mesh, 14×14×14 k-mesh for the density of states): 25 to 39 s each on 16 vCPUs (AMD EPYC).", "Of these, the runs added for the analysis of the shells (methods run: r²SCAN) used 10 vCPU-minutes.", "Of these, the runs added for the analysis of the Fermi level (methods run: r²SCAN) used 6.7 vCPU-minutes.", "A calculation may also rest on runs that weren't added for it."]}}